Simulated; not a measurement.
{"title": "On NiCl₂(10-14), one Ni atom takes 2 Me₂amd in exchange for the surface's halide", "sort": "ligand exchange", "process": "A model of a step in thermal atomic layer etching. Materials and reagents are varied systematically, so this pair needn't be a known or workable etch.", "surface": "NiCl₂(10-14). The reacting atom is one of the top Ni atoms, chosen for its low coordination. It starts with 5 Cl as neighbours, of which no Cl is terminal.", "notation": "Each energy is that of its equation's right side less the left, so it's negative where energy is released. What isn't in square brackets is a gas. Me₂amd is N,N'-dimethylacetamidinate.", "series": [{"series": "On chlorides, heavier halides and chlorinated surfaces, a metal atom takes 2 Me₂amd in exchange for the surface's halide", "what_changes": "the surface", "here": "NiCl₂(10-14)"}, {"series": "On the (10-14) face of a dichloride of the CdCl₂ type, a metal atom takes 2 Me₂amd in exchange for the surface's halide", "what_changes": "the compound", "here": "NiCl₂"}, {"series": "On NiCl₂(10-14), one Ni atom takes 2 of an anionic ligand in exchange for the surface's halide", "what_changes": "the ligand", "here": "Me₂amd"}, {"series": "On NiCl₂(10-14), one Ni atom takes one Me₂amd after another", "what_changes": "their number", "here": 2}, {"series": "On chlorides, heavier halides and chlorinated surfaces, a metal atom takes as many Me₂amd as its valence", "what_changes": "the surface", "here": "NiCl₂(10-14)"}], "method": {"slab": "The slab was cut from the crystal, at r²SCAN+rVV10's lattice, as a stoichiometric and nonpolar one whose ending the learned potential PET-MAD chose. Both its sides were relaxed in r²SCAN+rVV10 before its lowest atoms were held. Its ions start in high spin, all parallel. The searches for lower electronic states keep that order, and no Hubbard U is used. For this record DFT relaxed all but the 18 held atoms of the slab's 72 (Ni₂₄Cl₄₈), in a periodic cell of 12.48 by 12.48 Å at 112° (1.44 nm²) that is 27.5 Å high.", "dft": "Plane-wave PAW DFT in our DFT code, with a cutoff of 570 eV (around which the plane waves fade out), the Γ point alone, Gaussian smearing of 0.02 eV and a dipole correction. Each gas is one molecule in a box, at the same cutoff. Structures were converged on r²SCAN+rVV10's own forces, to 0.03 eV/Å unless a doubt says otherwise, by our optimiser, in which a learned potential only chooses the next point. Each energy is then a single point with a search for lower electronic states, magnetic ones included. The values in HSE06-D3(BJ), rev-vdW-DF2, RPBE and ωB97M-V are such single points on r²SCAN+rVV10's structures, and not those methods' own minima or saddles. RPBE has no dispersion term, so can put a state that dispersion binds, as it does a large adsorbed molecule, far too high.", "search": "Each changed surface was searched with the potential PET-MAD-S 1.6, learned from r²SCAN without spin, with D3(BJ) added, in 288 to 624 relaxations from random starts, short hot dynamics, ligands placed anew and hops of anions. That potential was shown Mg in place of Ni, and Zn for the reacting atom, and in a second search Ni itself there, for low spin. The lowest forms were then annealed and ranked again by a second learned potential, for further starts. Only forms in which every ligand is whole and bonded to the reacting atom, and no other metal atom has moved by over 1.6 Å, were counted. Those counts include a deeper search, from new starts and with more moves of anions, for the surface with 2 Me₂amd on its Ni atom and 2 Cl fewer and the surface without its Ni atom and 2 Cl. The vacancy was also searched without the limit on moves, which gained 0.1 eV at most. Molecules' shapes and spins were searched with the learned potential OrbMol-v2. DFT relaxed the lowest one or few of each, and its own lowest is given. A lower form may exist.", "crystal": "The bulk crystal is NiCl₂ in the space group R-3m, relaxed in r²SCAN+rVV10, with a 7×7×7 mesh of k-points. It starts as a ferromagnet, and its largest moment in μB ends at 1.7 in HSE06-D3(BJ), 1.5 in RPBE, 1.4 in rev-vdW-DF2, 1.6 in r²SCAN+rVV10 and 1.7 in ωB97M-V."}, "known_errors": ["This sort missed our check against the temperatures at which chlorosilanes and TiCl₄ begin to etch fluoride powders, which tests only an order. Over 17 cases, the energy of an atom's whole removal from one flat face in r²SCAN+rVV10 put 28 of 38 like pairs (74%) in the measured order, where the mark was 75% and chance gives 50%. Those cases rest on seven slabs, and no other ligand or sort of surface was tested.", "A search with twice the effort and another seed led DFT to a form of one of the changed surfaces over 0.1 eV lower in 11 of 46 repeated cases (by up to 1.33 eV). Those repeats were made without any deeper search. On halides, slabs with 1.5 to 2.1 times the atoms changed 12 cases' energies by 0.076 eV on average (2.1% of their mean size), and by at most 0.22. VASP, on the same structures and where it found the same total moments, changed 26 cases' energies by 0.035 eV on average (1.3% of their mean size), and by at most 0.18. A finer k-mesh changed 24 cases' energies by 0.007 eV on average (0.2% of their mean size), and by at most 0.08.", "With two or more ligands on the atom, one search alone can miss a far lower form. ", "Molecules and crystals passed our check of the changes between like cases, against measured or tabulated enthalpies, which include the vibrations that these energies lack. r²SCAN+rVV10's mean errors, with their shares of the enthalpies' mean size, were 0.17 eV (5%) for 19 sublimations of halides, 0.10 eV (9%) for 13 gaseous dimers and adducts, 0.31 eV (33%) for 9 gas reactions that each exchange two to four F for Cl (half of it from InF₃ alone) and 0.33 eV (35%) for 4 reactions that form gaseous acetylacetonates. In the first two groups its values mostly lie above the enthalpies. On r²SCAN+rVV10's structures the four shares were 4, 8, 50 and 52% in HSE06-D3(BJ); 11, 10, 39 and 46% in rev-vdW-DF2; 43, 42, 41 and 53% in RPBE; 4, 5, 35 and 24% in ωB97M-V.", "Energies are electronic ones, extrapolated to no smearing, with no zero-point, thermal or entropy terms and no spin–orbit coupling. They hold for this slab and coverage, and the slab's size wasn't varied for this case.", "These are differences between minima. No barrier was calculated, nor any decomposition of the ligands, and each gas is the one written molecule, though some would condense or form larger ones."], "values": [{"quantity": "energy to take up the last ligand from its acid", "definition": "[the surface with 1 Me₂amd on its Ni atom and 1 Cl fewer] + H(Me₂amd) → [the surface with 2 Me₂amd on its Ni atom and 2 Cl fewer] + HCl", "eV": {"r²SCAN+rVV10": 0.29, "HSE06-D3(BJ)": 0.41, "rev-vdW-DF2": 0.23, "RPBE": 1.2}, "agreement": "The 3 methods with dispersion agree on the sign, and span 0.18 eV, or 62% of r²SCAN+rVV10's value. RPBE, without dispersion, has the same sign as r²SCAN+rVV10."}, {"quantity": "energy for the atom to leave with its ligands", "definition": "[the surface with 2 Me₂amd on its Ni atom and 2 Cl fewer] → [the surface without its Ni atom and 2 Cl] + Ni(Me₂amd)₂", "eV": {"r²SCAN+rVV10": 3.41, "HSE06-D3(BJ)": 3.31, "rev-vdW-DF2": 2.45, "RPBE": 0.05}, "agreement": "The 3 methods with dispersion agree on the sign, and span 0.96 eV, or 28% of r²SCAN+rVV10's value. RPBE, without dispersion, has the same sign as r²SCAN+rVV10."}, {"quantity": "energy for the atom to leave as its plain halide", "definition": "[the starting surface] → [the surface without its Ni atom and 2 Cl] + NiCl₂", "eV": {"r²SCAN+rVV10": 3.42, "HSE06-D3(BJ)": 3.31, "rev-vdW-DF2": 2.75, "RPBE": 1.39, "ωB97M-V": 3.47}, "agreement": "The 4 methods with dispersion agree on the sign, and span 0.72 eV, or 21% of r²SCAN+rVV10's value. RPBE, without dispersion, has the same sign as r²SCAN+rVV10."}, {"quantity": "energy of the whole removal from this site", "definition": "[the starting surface] + 2 H(Me₂amd) → [the surface without its Ni atom and 2 Cl] + Ni(Me₂amd)₂ + 2 HCl", "eV": {"r²SCAN+rVV10": 3.74, "HSE06-D3(BJ)": 3.87, "rev-vdW-DF2": 2.67, "RPBE": 1.91, "ωB97M-V": 3.99}, "agreement": "The 4 methods with dispersion agree on the sign, and span 1.32 eV, or 35% of r²SCAN+rVV10's value. RPBE, without dispersion, has the same sign as r²SCAN+rVV10."}, {"quantity": "energy of the whole removal from the bulk crystal", "definition": "[one Ni atom's share of the bulk crystal] + 2 H(Me₂amd) → Ni(Me₂amd)₂ + 2 HCl", "eV": {"r²SCAN+rVV10": 2.93, "HSE06-D3(BJ)": 3.13, "rev-vdW-DF2": 1.95, "RPBE": 1.41, "ωB97M-V": 3.14}, "agreement": "The 4 methods with dispersion agree on the sign, and span 1.19 eV, or 41% of r²SCAN+rVV10's value. RPBE, without dispersion, has the same sign as r²SCAN+rVV10."}], "notes": ["In RPBE and rev-vdW-DF2 a slab has next to no gap where r²SCAN+rVV10 gives it one, so those values are less sure."], "states": {"about": "All of these are r²SCAN+rVV10's, unless a key names another method. An atom's number is its place in the cell, and a bonded neighbour is any atom within about 1.3 times the sum of the covalent radii. Atoms' moments are Hirshfeld's. A slab's gap and edges are those of the whole thin slab at its k-points, surface states and underside included, so they aren't the material's own. Where a molecule has no bound empty level, its LUMO is a state of its box. The dipole is the whole cell's, and is positive where its positive end is on top. Numbers differ from state to state. Positions are those of the reacting atom, its ligands and their bonded neighbours, or of the atoms around a vacancy, with the vacuum along +z.", "each": [{"state": "the starting surface", "formula": "Ni₂₄Cl₄₈", "bonded_neighbours_Å": {"Ni23": "Cl61 2.30, Cl66 2.30, Cl48 2.32, Cl58 2.41, Cl57 2.41"}, "bonds_that_tie_it_to_the_surface_Å": {"Ni23": [2.3, 2.3, 2.32, 2.41, 2.41]}, "bader_charges_e": {"Ni23": 1.11}, "moments_muB": {"cell": 48.0, "Ni23": 1.62, "sizes on the other Ni": "1.59 to 1.62"}, "gap_eV": {"r²SCAN+rVV10": 1.77, "HSE06-D3(BJ)": 3.66}, "band_edges_from_the_vacuum_eV": {"r²SCAN+rVV10": {"highest_filled": -6.74, "lowest_empty": -4.97}, "HSE06-D3(BJ)": {"highest_filled": -7.54, "lowest_empty": -3.88}}, "dipole_e_Å": 0.0, "positions_Å": "Ni23 9.66 1.98 13.49; Cl48 9.74 2.10 11.17; Cl57 9.17 4.34 13.56; Cl58 12.03 2.41 13.56; Cl61 10.26 -0.20 13.86; Cl66 7.41 1.73 13.87"}, {"state": "the surface with 1 Me₂amd on its Ni atom and 1 Cl fewer", "formula": "Ni₂₄C₄H₉N₂Cl₄₇", "other_starts_relaxed_by_dft_lie_higher_by_eV": [0.0, 0.0, 0.0, 0.0, 0.0, 0.0], "bonded_neighbours_Å": {"Ni23": "N76 2.02, N72 2.08, Cl65 2.41, Cl48 2.44, Cl57 2.44, Cl58 2.45"}, "bonds_that_tie_it_to_the_surface_Å": {"Ni23": [2.41, 2.44, 2.44, 2.45]}, "ligands'_bonds_to_metal_atoms_Å": ["Me₂amd: N72–Ni23 2.08, N72–Ni24 2.03, N76–Ni23 2.02"], "rise_from_its_starting_place_Å": 0.32, "bader_charges_e": {"Ni23": 1.12, "N72": -1.17, "N76": -1.29, "sum over the ligands": -0.37}, "moments_muB": {"cell": 48.0, "Ni23": 1.58, "sizes on the other Ni": "1.59 to 1.62"}, "gap_eV": {"r²SCAN+rVV10": 1.03, "HSE06-D3(BJ)": 2.89}, "dipole_e_Å": 0.7}, {"state": "the surface with 2 Me₂amd on its Ni atom and 2 Cl fewer", "formula": "Ni₂₄C₈H₁₈N₄Cl₄₆", "other_starts_relaxed_by_dft_lie_higher_by_eV": [0.0, 0.0, 0.0, 0.19, 0.19, 0.89], "bonded_neighbours_Å": {"Ni23": "N75 2.03, N90 2.10, N71 2.15, Cl57 2.43, Cl48 2.46, Cl58 2.51"}, "bonds_that_tie_it_to_the_surface_Å": {"Ni23": [2.43, 2.46, 2.51]}, "ligands'_bonds_to_metal_atoms_Å": ["Me₂amd: N71–Ni23 2.15, N71–Ni24 2.06, N75–Ni23 2.03", "Me₂amd: N86–Ni22 2.03, N90–Ni22 2.07, N90–Ni23 2.10"], "rise_from_its_starting_place_Å": 0.45, "bader_charges_e": {"Ni23": 1.14, "N71": -1.17, "N75": -1.28, "N86": -1.29, "N90": -1.18, "sum over the ligands": -0.85}, "moments_muB": {"cell": 48.0, "Ni23": 1.58, "sizes on the other Ni": "1.57 to 1.62"}, "gap_eV": {"r²SCAN+rVV10": 0.73, "HSE06-D3(BJ)": 2.53}, "band_edges_from_the_vacuum_eV": {"r²SCAN+rVV10": {"highest_filled": -4.49, "lowest_empty": -3.75}, "HSE06-D3(BJ)": {"highest_filled": -5.25, "lowest_empty": -2.72}}, "dipole_e_Å": 1.13, "positions_Å": "Ni22 7.13 4.22 13.85; Ni23 9.92 2.39 13.93; Ni24 12.63 0.42 13.72; Cl48 9.82 2.24 11.48; Cl57 9.47 4.76 13.65; Cl58 12.38 2.74 13.58; N71 10.67 0.43 14.39; C72 10.04 -0.86 14.14; C73 10.74 0.82 15.72; C74 11.03 -0.17 16.80; N75 10.48 2.08 15.86; C76 10.65 2.86 17.05; H77 10.62 -1.72 14.49; H78 9.05 -0.91 14.61; H79 9.90 -0.97 13.06; H80 10.16 -0.81 16.95; H81 11.28 0.31 17.75; H82 11.85 -0.83 16.50; H83 11.49 3.55 16.92; H84 9.76 3.48 17.20; H85 10.82 2.27 17.95; N86 7.33 3.78 15.82; C87 6.98 4.33 17.10; C88 7.53 2.53 15.57; C89 7.38 1.40 16.54; N90 7.84 2.31 14.24; C91 7.19 1.17 13.62; H92 7.53 5.26 17.26; H93 7.19 3.65 17.93; H94 5.92 4.57 17.11; H95 7.78 1.66 17.52; H96 6.32 1.17 16.66; H97 7.88 0.51 16.18; H98 6.10 1.22 13.74; H99 7.53 0.21 14.01; H100 7.41 1.19 12.55"}, {"state": "H(Me₂amd)", "formula": "C₄H₁₀N₂", "other_starts_relaxed_by_dft_lie_higher_by_eV": [0.05], "bonded_neighbours_Å": {"H1": "N2 1.00"}, "bader_charges_e": {"H1": 0.39, "N6": -1.24}}, {"state": "HCl", "formula": "HCl", "bonded_neighbours_Å": {"H1": "Cl2 1.28"}, "bader_charges_e": {"H1": 0.29, "Cl2": -0.29}}, {"state": "the surface without its Ni atom and 2 Cl", "formula": "Ni₂₃Cl₄₆", "other_starts_relaxed_by_dft_lie_higher_by_eV": [0.0, 1.11], "bonded_neighbours_Å": {"Cl47": "Ni19 2.32, Ni16 2.32", "Cl57": "Ni23 2.20, Ni19 2.41", "Cl56": "Ni22 2.20, Ni16 2.41", "Ni23": "Cl57 2.20, Cl59 2.24, Cl60 2.29, Cl58 2.30", "Ni22": "Cl56 2.20, Cl63 2.24, Cl54 2.29, Cl45 2.29", "Cl59": "Ni23 2.24, Ni17 2.34", "Ni21": "Cl52 2.36, Cl53 2.37, Cl55 2.38, Cl58 2.40, Cl33 2.40, Cl60 2.44", "Ni17": "Cl61 2.29, Cl33 2.32, Cl59 2.34, Cl48 2.39, Cl60 2.41"}, "moments_muB": {"cell": 46.0, "sizes on the other Ni": "1.59 to 1.64"}, "gap_eV": {"r²SCAN+rVV10": 1.41, "HSE06-D3(BJ)": 3.27}, "dipole_e_Å": 0.2, "positions_Å": "Ni17 15.47 -1.84 13.50; Ni21 15.00 0.59 11.11; Ni22 6.77 4.25 13.47; Ni23 12.85 0.17 13.47; Cl47 9.73 2.09 11.12; Cl56 8.97 4.28 13.61; Cl57 12.05 2.21 13.61; Cl59 13.18 -2.00 13.97"}, {"state": "Ni(Me₂amd)₂", "formula": "NiC₈H₁₈N₄", "other_starts_relaxed_by_dft_lie_higher_by_eV": [0.43], "bonded_neighbours_Å": {"Ni1": "N21 1.89, N6 1.89, N17 1.89, N2 1.89, C19 2.28, C4 2.28"}, "bader_charges_e": {"Ni1": 0.9, "N2": -1.23, "N6": -1.23, "N17": -1.23, "N21": -1.23}, "homo_lumo_gap_eV": {"r²SCAN+rVV10": 2.26, "HSE06-D3(BJ)": 4.23}, "positions_Å": "Ni1 8.51 9.50 10.50; N2 7.40 10.45 11.70; C3 7.42 11.77 12.27; C4 7.33 9.35 12.45; C5 7.01 9.32 13.91; N6 7.66 8.30 11.70; C7 8.00 7.02 12.25; H8 7.28 12.50 11.48; H9 8.36 12.00 12.78; H10 6.61 11.91 12.99; H11 6.23 10.04 14.15; H12 6.67 8.33 14.22; H13 7.89 9.57 14.50; H14 7.21 6.65 12.91; H15 8.94 7.02 12.81; H16 8.10 6.30 11.44; N17 9.62 8.55 9.29; C18 9.58 7.23 8.72; C19 9.68 9.64 8.54; C20 9.98 9.67 7.08; N21 9.35 10.69 9.29; C22 9.02 11.98 8.75; H23 9.75 6.49 9.51; H24 10.37 7.09 7.97; H25 8.62 7.00 8.25; H26 10.27 10.67 6.75; H27 9.10 9.37 6.51; H28 10.78 8.97 6.84; H29 9.80 12.35 8.07; H30 8.07 11.98 8.20; H31 8.94 12.70 9.56"}, {"state": "NiCl₂", "formula": "NiCl₂", "bonded_neighbours_Å": {"Ni1": "Cl3 2.04, Cl2 2.04"}, "bader_charges_e": {"Ni1": 0.99, "Cl3": -0.49}, "moments_muB": {"molecule": 2.0, "Ni1": 1.55, "Cl2": 0.22, "Cl3": 0.22}}]}, "run_times": ["r²SCAN+rVV10 relaxation in our DFT code, with the learned potential PET-MAD choosing the steps, 24 runs (69 to 100 atoms): 149 to 1,057 s each on 16 vCPUs (AMD EPYC, Intel Xeon).", "r²SCAN+rVV10 single point in our DFT code, with a search for lower electronic states, 24 runs (69 to 100 atoms): 85 to 839 s each on 16 vCPUs (AMD EPYC, Intel Xeon).", "search for low forms with the learned potential PET-MAD and D3(BJ), 7 runs (69 to 100 atoms): 716 to 2,887 s each on 16 vCPUs (AMD EPYC, Intel Xeon).", "search for low forms with the learned potential PET-MAD and D3(BJ), 3 runs (69 to 72 atoms): 618 to 865 s each on 32 vCPUs (AMD EPYC, Intel Xeon).", "rev-vdW-DF2 single point in our DFT code, with a search for lower electronic states, 5 runs (69 to 100 atoms): 80 to 125 s each on 16 vCPUs (AMD EPYC).", "RPBE single point in our DFT code, with a search for lower electronic states, 5 runs (69 to 100 atoms): 42 to 103 s each on 16 vCPUs (AMD EPYC, Intel Xeon).", "HSE06-D3(BJ) single point in our DFT code, with a search for lower electronic states, 5 runs (69 to 100 atoms): 21 to 26 s each on one H200.", "ωB97M-V single point in our DFT code, with a search for lower electronic states, 3 runs (69 to 72 atoms): 49 to 63 s each on one H200.", "anneals by molecular dynamics, and relaxations with a learned potential, and not DFT, 4 runs (69 to 100 atoms): 101 to 121 s each on one shared H100.", "search for a molecule's low forms with the learned potential OrbMol-v2, 4 runs (2 to 31 atoms): 9 to 216 s each on 8 vCPUs (AMD EPYC, Intel Xeon).", "r²SCAN+rVV10 relaxation of a molecule in our DFT code, with the learned potential OrbMol-v2 choosing the steps, 6 runs (2 to 31 atoms): 13 to 485 s each on 16 vCPUs (AMD EPYC, Intel Xeon).", "r²SCAN+rVV10 single point of a molecule in our DFT code, with a search for lower electronic states, 4 runs (2 to 16 atoms): 37 to 88 s each on 8 vCPUs (AMD EPYC).", "rev-vdW-DF2 single point of a molecule in our DFT code, with a search for lower electronic states, 3 runs (2 to 16 atoms): 21 to 54 s each on 8 vCPUs (AMD EPYC).", "RPBE single point of a molecule in our DFT code, with a search for lower electronic states, 3 runs (2 to 16 atoms): 9 to 29 s each on 8 vCPUs (AMD EPYC).", "HSE06-D3(BJ) single point of a molecule in our DFT code, with a search for lower electronic states (16 atoms): 27 s on 16 vCPUs (AMD EPYC).", "ωB97M-V single point of a molecule in our DFT code, with a search for lower electronic states (16 atoms): 129 s on 16 vCPUs (AMD EPYC).", "HSE06-D3(BJ) single point of a molecule in our DFT code, with a search for lower electronic states (2 atoms): 17 s on 8 vCPUs (AMD EPYC).", "ωB97M-V single point of a molecule in our DFT code, with a search for lower electronic states (2 atoms): 60 s on 8 vCPUs (AMD EPYC).", "r²SCAN+rVV10 single point of a molecule in our DFT code, with a search for lower electronic states, 2 runs (31 atoms): 81 to 98 s each on 16 vCPUs (AMD EPYC).", "rev-vdW-DF2 single point of a molecule in our DFT code, with a search for lower electronic states (31 atoms): 38 s on 16 vCPUs (AMD EPYC).", "RPBE single point of a molecule in our DFT code, with a search for lower electronic states (31 atoms): 30 s on 16 vCPUs (AMD EPYC).", "HSE06-D3(BJ) single point of a molecule in our DFT code, with a search for lower electronic states, 2 runs (3 to 31 atoms): 13 to 23 s each on one H200.", "ωB97M-V single point of a molecule in our DFT code, with a search for lower electronic states, 2 runs (3 to 31 atoms): 22 to 34 s each on one H200.", "r²SCAN+rVV10 single point of the bulk crystal in our DFT code, with a search for lower electronic states (3 atoms): 4 s on 16 vCPUs (AMD EPYC).", "rev-vdW-DF2 single point of the bulk crystal in our DFT code, with a search for lower electronic states (3 atoms): 5 s on 16 vCPUs (AMD EPYC).", "RPBE single point of the bulk crystal in our DFT code, with a search for lower electronic states (3 atoms): 4 s on 16 vCPUs (AMD EPYC).", "HSE06-D3(BJ) single point of the bulk crystal in our DFT code, with a search for lower electronic states (3 atoms): 46 s on 16 vCPUs (AMD EPYC).", "ωB97M-V single point of the bulk crystal in our DFT code, with a search for lower electronic states (3 atoms): 14 s on one H200."]}